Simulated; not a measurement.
{"formula": "C15H14AuCl2NS2", "space_group": "C2/c", "property": "relaxed structure and formation energy", "method": {"name": "r²SCAN+rVV10", "program": "dft", "known_error": "On molecular and organic crystals with hydrogen in our tests, none with a Hubbard U, it put 14 formation energies 0.1 eV per atom below their measured enthalpies, and made volumes 5% too small, on average. Its competing phases and elements may have used any of our builds. Put on one zero, their energies agreed within 0.13 meV per atom in nine of ten, but about one magnetic run in fifty ended in another state."}, "notes": ["The values with spin–orbit coupling rest on a further run, with no atom moved. All the others leave it out.", "The hull is built from a list of measured and predicted phases of these elements, in the same method. Most of those were relaxed by a learned potential and then loosely by DFT, which in a few left the potential's cell as it was.", "In our tests the cohesive energies of 22 transition metals missed by 0.4 eV per atom on average, and a compound carries its elements' errors in proportion.", "The formation energy leaves out zero-point energy, which matters with so much hydrogen.", "The cohesive energy is relative to free atoms, and not to free molecules.", "An organic compound can lie far above the hull and still keep, since its bonds change only over high barriers.", "The groups are judged by their atoms' distances, and leave out bonds to metals.", "A label such as H1 counts that element's sites, in the structure's order.", "Our list of phases has no other structure of this formula, so none was compared.", "In a crystal of molecules, the gap in r²SCAN+rVV10 was typically 35 to 45% narrower than by G₀W₀ in our tests."], "structure": {"cell": {"a": 17.578, "b": 12.065, "c": 7.8, "beta": 108.9}, "sites": [["N", "4e", 0, 0.2244, 0.25], ["H", "8f", 0.0178, 0.099, 0.4386], ["H", "8f", 0.0788, 0.2162, 0.5145], ["H", "8f", 0.0791, 0.0611, 0.8751], ["H", "8f", 0.1795, 0.2559, 0.3181], ["H", "8f", 0.1928, 0.1538, 0.8165], ["H", "8f", 0.2006, 0.4575, 0.2473], ["H", "8f", 0.2088, 0.3383, 0.7515], ["Au", "4e", 0, 0.5673, 0.25], ["C", "4e", 0, 0.3328, 0.25], ["C", "8f", 0.0551, 0.1601, 0.3994], ["C", "8f", 0.1214, 0.1037, 0.3499], ["C", "8f", 0.1251, 0.0115, 0.8462], ["C", "8f", 0.1818, 0.1661, 0.3155], ["C", "8f", 0.1895, 0.064, 0.8132], ["C", "8f", 0.245, 0.1135, 0.2785], ["C", "8f", 0.2494, 0.0017, 0.7793], ["S", "8f", 0.0726, 0.4151, 0.3967], ["Cl", "8f", 0.0884, 0.2993, 0.9208]], "relaxed_in": "r²SCAN+rVV10", "before_relaxation": {"source": "a measured one from the Crystallography Open Database", "space_group": "C2/c", "cell": {"a": 17.577, "b": 12.098, "c": 8.186, "beta": 109.34}, "sites": [["N", "4e", 0, 0.2289, 0.25], ["H", "8f", 0.025, 0.1069, 0.4327], ["H", "8f", 0.081, 0.2136, 0.4942], ["H", "8f", 0.083, 0.0473, 0.8627], ["H", "8f", 0.18, 0.246, 0.3088], ["H", "8f", 0.1889, 0.1384, 0.8064], ["H", "8f", 0.2119, 0.4625, 0.2552], ["H", "8f", 0.2172, 0.3438, 0.7605], ["Au", "4e", 0, 0.5686, 0.25], ["C", "4e", 0, 0.3363, 0.25], ["C", "8f", 0.0561, 0.1638, 0.3949], ["C", "8f", 0.1218, 0.1079, 0.3438], ["C", "8f", 0.1244, 0.0056, 0.8406], ["C", "8f", 0.1813, 0.1675, 0.3069], ["C", "8f", 0.1869, 0.0599, 0.8053], ["C", "8f", 0.2429, 0.1147, 0.2673], ["C", "8f", 0.2454, 0.0002, 0.769], ["S", "8f", 0.072, 0.4194, 0.3966], ["Cl", "8f", 0.0843, 0.2978, 0.9175]]}}, "values": {"formation_energy_eV_per_atom": -0.069, "energy_above_hull_meV_per_atom": 177, "cohesive_energy_eV_per_atom": 4.8, "band_gap_eV": 2.03, "gap_is_direct": false, "least_direct_gap_eV": 2.05, "density_g_per_cm3": 2.29, "volume_Å3_per_atom": 11.18, "magnetic_order": "none", "formation_energy_with_spin_orbit_eV_per_atom": -0.07, "band_gap_with_spin_orbit_eV": 2.07, "least_direct_gap_with_spin_orbit_eV": 2.08, "covalent_groups_of_non_metals_per_formula_unit": {"C15H14NS2": 1}, "dimensions_of_bonding": 0, "is_polar": false, "nearest_neighbours_Å": {"H–C": 1.08, "N–C": 1.31, "C–C": 1.39, "C–S": 1.73, "Au–S": 2.32, "Au–Cl": 2.33}, "neighbours": {"N": "3 C (1 at 1.31 and 2 at 1.47 Å)", "H1, H2, H3, H4, H5, H6 and H7": "1 C at 1.08 to 1.09 Å", "Au": "2 S at 2.32 Å and 2 Cl at 2.33 Å [AuS₂Cl₂ square, angles 75 to 96°]", "C1": "1 N at 1.31 Å and 2 S at 1.73 Å", "C2": "2 H at 1.09 Å (107° apart), 1 N at 1.47 Å and 1 C at 1.50 Å (N–C–C 114°)", "C3": "3 C (1 at 1.39, 1 at 1.40 and 1 at 1.50 Å)", "C4, C5, C6, C7 and C8": "1 H at 1.08 to 1.09 Å and 2 C at 1.39 to 1.40 Å (C–C–C 120°)", "S": "1 C at 1.73 Å and 1 Au at 2.32 Å (C–S–Au 88°)", "Cl": "1 Au at 2.33 Å"}, "lowest_mixture_of_other_formulas": [{"formula": "C", "share_of_atoms": 0.364}, {"formula": "CH4", "space_group": "I-43m", "share_of_atoms": 0.321, "formation_energy_eV_per_atom": -0.258, "structure_is_from": "the Materials Project"}, {"formula": "NH4(HCl)3Cl", "space_group": "R3c", "share_of_atoms": 0.114, "formation_energy_eV_per_atom": -0.674, "structure_is_by_analogy": true}, {"formula": "NH4Cl", "space_group": "P-43m", "share_of_atoms": 0.114, "formation_energy_eV_per_atom": -0.706, "structure_is_from": "the Materials Project"}, {"formula": "AuS", "space_group": "C2/m", "share_of_atoms": 0.057, "formation_energy_eV_per_atom": -0.089, "structure_is_from": "our own calculations"}, {"formula": "S", "share_of_atoms": 0.029}], "energy_above_that_mixture_meV_per_atom": 177}, "measured": ["Measured at 173 K: a = 17.577 Å, b = 12.098 Å, c = 8.186 Å and β = 109.34° (Organometallics, 2014; COD 4084023). The relaxed volume is 4.7% smaller. In the measured cell, the relaxed fractional coordinates put every atom but H within 0.10 Å of its measured place, and every H within 0.22 Å. A measured place of H is often rough, above all where it was found with X-rays, which hardly see H and put it too near the atom that it is bonded to."], "notes_on_the_results": {"notes": ["DFT reaches this structure both by itself and after a learned potential has taken the relaxation's first steps. No distortion of lower symmetry was looked for, except any that an order of spins or orbitals brings, so the crystal may be unstable against one.", "The strongest bonds, judged by their lengths, form separate AuC₁₅NH₁₄S₂Cl₂ groups, and the shortest contact between those is H–H at 2.32 Å. Between atoms other than H it is C–C at 3.38 Å.", "The formation energy is relative to N₂ molecules, H₂ molecules, fcc Au, graphite, orthorhombic S₈ and Cl₂ molecules.", "No moments survive from a start with parallel spins.", "The band gap is indirect, from a point near k = (0.96, 0, −0.38) to Γ. The least direct gap lies at a point near k = (0.74, 0, −0.36). Here k is in the reciprocal axes of the conventional cell."]}, "run_times": {"relaxation_and_ground_state": ["The learned potential PET-MAD, first guess at the structure, which DFT may not use (70 atoms): 22 s on 4 vCPUs (Intel Xeon).", "r²SCAN+rVV10 single point, 3 runs (70 atoms): from 7 s (9 k-points) to 38 s (12 k-points, spin-polarised) on 16 vCPUs, summing to 54 s.", "r²SCAN+rVV10 relaxation, 5 runs (70 atoms): from 12 s (9 k-points, 8 steps) to 49 s (12 k-points, 13 steps) on 16 vCPUs, summing to 2.0 min.", "r²SCAN+rVV10 single point with band energies, 3 runs (70 atoms, 12 k-points): from 24 s (bands at 25 k-points) to 35 s (bands at 15 k-points) on 16 vCPUs (Intel Xeon), summing to 91 s.", "r²SCAN+rVV10+SOC single point with band energies (70 atoms, 9 k-points, bands at 13 k-points): 40 s on 16 vCPUs (Intel Xeon).", "Together these used 83 vCPU-minutes."]}}